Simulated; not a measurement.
{"formula": "Ca5Bi3F", "space_group": "I4/mcm", "property": "self-trapping of a carrier as a small polaron", "of": {"carrier": "hole"}, "method": {"name": "r²SCAN+rVV10 supercell at one k-point, searched from several distortions in PBEsol, with the carrier's self-interaction avoided by taking its energy from an orbital of the distorted, neutral cell and its forces from a run with a twentieth of it", "program": "VASP 6.6.1, with our DFT code for the permittivities", "known_error": "In 34 cases in oxides and halides, of which only three were free holes, it agreed with measurement on whether a carrier traps itself."}, "notes": ["Only a few of the crystal's bonds and sites were distorted, so a trap elsewhere isn't ruled out.", "The values leave out spin–orbit coupling.", "The remaining notes are on the crystal's structure and ground state.", "Without spin–orbit coupling, the gap in r²SCAN+rVV10 of a compound of Pb, Bi or Po can be far wider than the real one, as it is in PbTe and Bi₂Te₃.", "With spin–orbit coupling a gap in r²SCAN+rVV10 is usually too narrow, so it needn't be nearer the real one than the gap without."], "structure": {"cell": {"a": 8.601, "c": 13.937}, "sites": [["Ca", "4c", 0, 0, 0], ["Ca", "16l", 0.1466, 0.6466, 0.1421], ["Bi", "4a", 0, 0, 0.25], ["Bi", "8h", 0.3429, 0.8429, 0], ["F", "4b", 0, 0.5, 0.25]], "relaxed_in": "r²SCAN+rVV10", "starting_structure": "a guess, made by putting other elements into another crystal's structure, and relaxing or resizing it with learned potentials"}, "values": {"trapping_energy_eV": 0.0}, "ground_state": {"method": "r²SCAN+rVV10", "program": "our DFT code", "energy_above_hull_meV_per_atom": 0, "magnetic_order": "none"}, "notes_on_the_results": {"notes": ["The supercell has 72 atoms, and its images lie 12.2 Å apart. In that cell, at one mean-value k-point, away from Γ, VASP relaxed four starting distortions with PBEsol, in which none bound the hole, and then the likeliest of them with r²SCAN+rVV10. In r²SCAN+rVV10, at that k-point, the undistorted cell's highest filled orbital is 80% on Bi and 18% on Ca, counting only what lies within spheres about the atoms.", "No self-trapped hole was found. From the likeliest starting structure it spread too far to count as localised in both functionals, even when the forces that it exerts on the atoms were artificially increased. So the trapping energy is given as 0. A large polaron, wider than the cell, isn't ruled out.", "A starting distortion around a single atom was calculated for Bi, Ca and F. A lower state may have been missed, since the starting structures covered one of the two sites of Ca."]}, "run_times": {"this_property": ["Our DFT code, r²SCAN single point, 2 runs (18 atoms): 12 s (16 k-points) and 19 s (75 k-points) on 4 vCPUs (AMD EPYC).", "Our DFT code, r²SCAN single point with band energies (18 atoms, 75 k-points, bands at 49 k-points): 19 s on 16 vCPUs (AMD EPYC).", "Our DFT code, r²SCAN single point with band energies (18 atoms, 75 k-points, bands at 3 k-points): 18 s on 4 vCPUs (AMD EPYC).", "Our DFT code, r²SCAN DFPT permittivity and Born charges with their ground state (18 atoms, 16 k-points): 2.9 min on 16 vCPUs (AMD EPYC).", "Our DFT code, r²SCAN DFPT Γ-point phonons with their ground state (18 atoms, 16 k-points): 18 min on 16 vCPUs (AMD EPYC).", "pydefect, finite-size charge corrections, 2 runs: 3 s each on 4 vCPUs (AMD EPYC)."]}}